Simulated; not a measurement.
{"formula": "GaAl2N3", "space_group": "Cm", "property": "effective masses", "method": {"name": "r²SCAN without spin–orbit coupling or phonons, as the bare bands' conductivity masses, averaged over each edge's carriers at 300 K", "program": "The DFT code and BoltzTraP2 26.3.1", "known_error": "In our tests against HSE06 with spin–orbit coupling, r²SCAN's mean masses were 8% off for the electrons of 12 semiconductors and 13% off for the holes of nine, which were mostly too light."}, "notes": ["A carrier's mass is the harmonic mean over directions.", "The distance to the next band is the least at one k-point, among the states within 0.1 eV of the edge.", "The remaining notes are on the crystal's structure and ground state.", "The gap in r²SCAN is typically 20 to 30% too narrow, by our tests."], "structure": {"cell": {"a": 11.475, "b": 3.131, "c": 7.413, "beta": 104.81}, "sites": [["Ga", "2a", 0, 0, 0], ["Ga", "2a", 0.3325, 0, 0.6641], ["Al", "2a", 0.0556, 0, 0.6086], ["Al", "2a", 0.3866, 0, 0.2773], ["Al", "2a", 0.6655, 0, 0.3324], ["Al", "2a", 0.7208, 0, 0.945], ["N", "2a", 0.1282, 0, 0.8691], ["N", "2a", 0.1784, 0, 0.4784], ["N", "2a", 0.4621, 0, 0.5367], ["N", "2a", 0.5144, 0, 0.1574], ["N", "2a", 0.7913, 0, 0.2067], ["N", "2a", 0.8451, 0, 0.8202]], "relaxed_in": "r²SCAN", "starting_structure": "a calculated one from the Materials Project"}, "values": {"electron_mass_mₑ": 0.28, "electron_masses_by_direction_mₑ": {"at 22° from a": 0.28, "along b": 0.28, "at 22° from the normal to the ab plane": 0.29}, "electron_density_of_states_mass_mₑ": 0.28, "effective_density_of_conduction_states_at_300_K_per_cm3": 3.6e+18, "conduction_bottom_at": "Γ", "distance_to_the_next_conduction_band_eV": 1.73, "hole_mass_mₑ": 2.0, "hole_masses_by_direction_mₑ": {"along b": 1.4, "at 10° from a": 2.0, "at 10° from the normal to the ab plane": 3.2}, "hole_density_of_states_mass_mₑ": 3.0, "effective_density_of_valence_states_at_300_K_per_cm3": 1.3e+20, "valence_top_at": "Γ", "distance_to_the_next_valence_band_eV": 0.01}, "ground_state": {"method": "r²SCAN", "program": "dft", "energy_above_hull_meV_per_atom": 6, "magnetic_order": "none"}, "run_times": {"this_property": ["r²SCAN single point with band energies, 5 runs (12 atoms, 81 k-points): from 4 s (bands at 137 k-points) to 23 s (bands at 320 k-points) on 16 vCPUs, summing to 51 s.", "BoltzTraP2, band interpolation and Boltzmann transport (12 atoms, 4 bands, 656 irreducible k-points): 11 s on 4 vCPUs (AMD EPYC).", "Together these used 14 vCPU-minutes."]}}